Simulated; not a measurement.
{"formula": "CrCoSi", "space_group": "Pnma", "property": "surface energy and band edges", "of": {"face": "(1 0 1)", "termination": "CrSi, with Cr at 0.21 Å beneath it as cut"}, "method": {"name": "r²SCAN on a slab, with HSE06 for the band edges that are marked so", "program": "dft", "known_error": "Magnets with a gap are untested, and on ten faces of other crystals ionisation energies were on average 0.8 eV too low in r²SCAN and 0.4 eV off in HSE06, and up to 1.7 and 1.1 too low."}, "notes": ["The band edges given are the crystal's own.", "The surface stress is rough: in our test on one face of a metal, it went from 0.8 to 1.9 N/m with the mesh and the thickness.", "The moments are sizes, for each element's outermost atoms, however deep those lie. Each is within a sphere whose radius is about 0.4 of its atom's shortest bond, so a change in that bond at the face changes the value by that alone.", "The slab's atoms weren't shaken in DFT, so any distortion that orders the orbitals at the face may have been missed. In our tests with a U on six faces whose ions have a choice of orbitals, shaking lowered two surface energies, by 12 and 23%.", "The slab is bare and stoichiometric. A learned potential (PET-OMat) chose its cut and starting positions, from which r²SCAN relaxed it, with its middle held. A reconstruction may have been missed.", "The remaining notes are on the crystal's structure and ground state.", "In an intermetallic compound, boride, carbide or silicide of a transition metal, the gap in r²SCAN can be too wide as well as too narrow.", "r²SCAN can choose the wrong magnetic order, or give one to a crystal that really has none."], "caution": "Some of these results are doubtful; see the notes after them.", "values": {"surface_energy_J_per_m2": 2.32, "ionisation_energy_eV": 4.42, "electron_affinity_eV": 4.06, "ionisation_energy_hse06_eV": 4.21, "electron_affinity_hse06_eV": 3.65, "work_function_eV": 4.26, "gap_at_face_eV": 0.0, "tensile_surface_stress_averaged_over_directions_N_per_m": -1.0, "outer_atoms_move_out_from_slab_middle_A": {"Cr": -0.14, "Si": 0.0}, "moment_within_spheres_of_topmost_atoms_μB": {"Cr": 3.05, "Co": 1.08}, "their_moment_within_spheres_in_the_crystal_μB": {"Cr": 2.72, "Co": 0.31}}, "structure": {"cell": {"a": 5.824, "b": 3.672, "c": 6.71}, "sites": [["Cr", "4c", 0.0205, 0.25, 0.1838], ["Co", "4c", 0.1485, 0.25, 0.5598], ["Si", "4c", 0.2715, 0.25, 0.877]], "relaxed_in": "r²SCAN", "starting_structure": "a calculated one from the Materials Project", "slab": {"atoms": 60, "thickness_A": 22.0, "surface_cell": {"a": 3.67, "b": 8.89, "gamma": 90.0}}}, "ground_state": {"method": "r²SCAN", "program": "dft", "energy_above_hull_meV_per_atom": 0, "magnetic_order": "antiferromagnetic"}, "notes_on_the_results": {"notes": ["The slab was started in the crystal's magnetic order, and no other was tried, but the spins of some Co atoms near a face turned over.", "The slab has no gap. That may be because its faces have states of their own, but also because its d or f electrons have filled other orbitals than in the crystal, so all its values are doubtful.", "HSE06 was run on a mesh that is coarse for a slab with no gap, so its band edges are less sure.", "The cut breaks 18.4 Cr–Si (2.53 to 2.54 Å) and 6.1 Co–Si (2.25 Å) bonds per nm², besides 18.4 Cr–Co (2.71 to 2.79 Å) and 18.4 Cr–Cr (3.04 to 3.08 Å) contacts, for the two new faces together."]}, "run_times": {"this_property": ["The learned potential PET-OMat, first guess at the structure, which DFT may not use (12 atoms): 8 s on 4 vCPUs (AMD EPYC).", "The learned potential PET-OMat, screening and relaxations of candidate slabs, 4 runs (at most 96 atoms): from 55 s (1 face) to 3.2 min (13 faces) on 16 vCPUs, summing to 6.2 min.", "r²SCAN relaxation in a fixed cell, 9 runs (spin-polarised, cell with vacuum): from 45 s (24 atoms, 24 k-points, 5 steps) to 3.2 min (60 atoms, 50 k-points, 3 steps) on 16 vCPUs (AMD EPYC), summing to 14 min.", "r²SCAN single point, 11 runs (spin-polarised): from 24 s (24 atoms, 18 k-points, cell with vacuum) to 4.9 min (60 atoms, 105 k-points, cell with vacuum) on 16 vCPUs (AMD EPYC), summing to 17 min.", "r²SCAN single point (12 atoms, 1,575 k-points, spin-polarised): 6 s on one H100 GPU.", "HSE06 single point with band energies (12 atoms, 54 k-points, bands at 5 k-points, spin-polarised): 64 s on 16 vCPUs (AMD EPYC).", "HSE06 single point (12 atoms, 54 k-points, spin-polarised): 1.8 min on 16 vCPUs (AMD EPYC).", "r²SCAN single point with band energies, 2 runs (12 atoms, bands at 1 k-point, spin-polarised): 17 s (54 k-points) and 31 s (160 k-points) on 4 vCPUs (AMD EPYC).", "HSE06 single point, 3 runs (spin-polarised, cell with vacuum): from 6.0 min (24 atoms, 24 k-points) to 12 min (36 atoms, 18 k-points) on 16 vCPUs (AMD EPYC), summing to 27 min.", "Together these used 18 vCPU-hours and 6 s of an H100.", "These runs were for 3 cuts of its faces together."]}}